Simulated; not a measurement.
{"material": "amorphous Si₁₄Ge₁₃Te₆₁Se₁₂", "family": "selector and phase-change alloys", "design": {"base": "Te", "second": "Se", "second_percent": 12, "third": "Ge", "third_percent": 13, "fourth": "Si", "fourth_percent": 14}, "nominal_atomic_percent": {"Ge": 13.0, "Se": 12.0, "Si": 14.0, "Te": 61.0}, "method": "One cell of this glass, which learned potentials quenched from the melt and DFT then relaxed. One cell's values scatter about the glass's. The melts were cooled under a load, which was chosen to bring six trial glasses near their measured densities. So fast a quench leaves more disorder than a real glass has, and the composition may really crystallise or unmix. VASP then calculated the cells in r²SCAN+rVV10 at one k-point, without spin. A cell counts as relaxed if no force is over 0.15 eV/Å. A learned potential proposes how the ions follow a strain or a field, and directions in which it slides are pinned. That can leave one cell's modulus a fifth too high. The moduli are Voigt's averages, an upper bound. Neighbours are counted within 0.4 Å of the sum of their covalent radii but not across four-membered rings, and their means are over the atoms. The mean bond length averages each kind of bond's median. The formation energy is from the elements' crystals and molecules, whose runs had their own cutoff and k-meshes, with no correction. The electrons' responses are plain r²SCAN's. The spectrum is of independent electrons on a finer mesh, with the empty bands raised by HSE06's shift. Tauc's line is fitted where α is 100,000 to 400,000 per cm. The index is at 1550 nm, from that spectrum alone. The index leaves out the defects' absorption, below the Tauc gap or under 0.25 eV in r²SCAN. A nearly gapless cell's index can be a fifth from the others'.", "check_against_measurements": {"summary": "Against measurements on chalcogenide films and glasses, this method's mean error, and its root-mean-square error in a change, were: density 3% low and 4% (32 cases, and 1 with no value); Young's modulus 14% low and 20% (32 cases); index 7% high and 11% (18 cases); dielectric constant κ 4% high and 24% (8 cases, and 2 with no value); Tauc gap 22% low and 29% (27 cases). Over amorphous materials of all sorts, they were 1% high and 2% for 50 bond lengths, and 1% high and 13% for 53 coordination numbers. Between like materials the Tauc gap did no better than predicting no change. There were too few cases to judge dielectric constant κ. No formation energy or thermal conductivity was compared.", "properties": {"density": {"bar": "met", "least_change_taken_as_resolved": "10%"}, "Young's modulus": {"bar": "missed, with an error in a change of 20%, against a bar of 13% and 44% for predicting no change", "least_change_taken_as_resolved": "22%"}, "refractive index": {"bar": "missed, with an error in a change of 11%, against a bar of 3.5% and 22% for predicting no change", "least_change_taken_as_resolved": "13%"}, "mean bond length": {"bar": "missed, with an error in a change of 2.7% among films, against a bar of 2% and 22% for predicting no change", "least_change_taken_as_resolved": "4%"}, "mean coordination number": {"bar": "missed, with an error in a change of 13% (15% among films), against a bar of 10% and 69% for predicting no change", "least_change_taken_as_resolved": "17%"}}, "failed": {"Tauc gap, between like materials": "an error in a change of 29%, against a bar of 9% and 24% for predicting no change"}}, "atoms_in_the_cell": {"Ge": 13, "Se": 12, "Si": 14, "Te": 61}, "density_g_per_cm3": 4.847, "youngs_modulus_gpa": 16.958, "mean_coordination": 2.62, "mean_bond_length_angstrom": 2.584, "formation_energy_ev_per_atom": -0.017, "static_dielectric_constant": 16.429, "refractive_index": 3.422, "tauc_gap_ev": 0.87, "bulk_modulus_gpa": 13.647, "shear_modulus_gpa": 6.558, "electronic_dielectric_constant": 10.343, "hse06_gap_between_levels_at_gamma_ev": 1.083, "failures": [], "structure_from_the_learned_potential": {"cubic_cell_side_angstrom": 14.998, "positions_angstrom": {"Ge": [[7.161, 7.18, 7.578], [8.957, 13.561, 2.238], [11.21, 3.216, 4.081], [8.672, 14.32, 14.799], [9.037, 5.442, 11.578], [0.872, 13.312, 7.953], [5.199, 13.804, 9.669], [7.695, 13.893, 10.305], [1.944, 7.932, 14.177], [13.81, 6.588, 7.447], [14.478, 14.247, 10.816], [14.806, 3.453, 2.334], [6.635, 2.449, 10.452]], "Se": [[11.885, 1.159, 5.088], [10.935, 2.349, 1.836], [0.015, 10.259, 4.858], [14.039, 13.599, 4.904], [4.769, 13.835, 4.094], [11.643, 13.914, 10.591], [10.811, 0.171, 14.03], [4.16, 6.302, 9.198], [2.428, 12.919, 6.159], [7.255, 1.244, 14.567], [5.324, 2.487, 4.184], [14.045, 11.762, 8.141]], "Si": [[5.593, 0.403, 0.92], [13.501, 11.63, 5.933], [2.749, 7.823, 8.155], [2.451, 6.399, 10.772], [1.099, 11.727, 13.817], [12.137, 0.672, 2.816], [6.05, 0.549, 3.226], [3.983, 3.252, 2.478], [0.916, 12.343, 4.562], [13.686, 6.446, 0.24], [10.769, 9.109, 6.775], [10.96, 13.352, 12.637], [5.509, 12.144, 2.756], [11.493, 3.216, 8.984]], "Te": [[9.899, 5.179, 9.143], [14.464, 7.985, 13.387], [1.919, 12.77, 2.29], [5.436, 12.949, 0.317], [13.186, 3.956, 7.281], [13.533, 8.146, 9.51], [6.088, 9.494, 8.807], [8.609, 8.436, 5.725], [9.351, 12.439, 8.907], [6.004, 2.836, 7.984], [7.86, 11.379, 3.262], [2.082, 13.008, 10.202], [3.25, 5.955, 13.085], [3.938, 10.204, 3.082], [6.249, 0.11, 7.54], [5.834, 8.116, 3.504], [12.224, 11.283, 13.417], [2.211, 7.198, 1.669], [9.087, 4.073, 5.316], [10.93, 9.156, 9.269], [4.901, 0.778, 11.476], [5.22, 6.609, 5.76], [2.165, 14.0, 13.658], [9.011, 1.233, 10.597], [14.744, 0.25, 13.32], [14.729, 11.573, 0.924], [6.614, 4.506, 12.027], [8.65, 8.05, 11.671], [7.096, 9.397, 0.581], [12.655, 2.23, 11.011], [14.585, 7.567, 2.329], [11.258, 9.092, 2.01], [10.628, 4.36, 13.335], [1.955, 3.995, 3.769], [13.069, 4.856, 11.769], [10.103, 1.335, 7.948], [14.587, 0.854, 2.243], [5.14, 5.135, 1.208], [11.171, 6.723, 0.251], [3.8, 9.952, 7.264], [14.555, 11.582, 11.737], [2.505, 2.674, 10.673], [0.641, 4.806, 10.03], [7.147, 11.68, 7.356], [1.275, 6.731, 6.431], [11.523, 13.26, 2.358], [6.432, 7.871, 13.283], [2.513, 1.866, 8.048], [8.741, 5.965, 3.338], [13.152, 4.918, 3.739], [11.034, 11.347, 5.619], [7.749, 4.317, 1.327], [3.345, 1.524, 0.754], [1.654, 8.707, 10.257], [14.558, 4.114, 14.832], [0.018, 0.795, 7.715], [12.392, 7.665, 5.546], [8.409, 0.43, 3.96], [3.099, 10.213, 13.636], [9.715, 10.262, 0.061], [8.453, 12.624, 12.702]]}}, "structure_relaxed_by_dft": {"cubic_cell_side_angstrom": 15.11, "positions_angstrom": {"Ge": [[7.246, 7.141, 7.617], [8.949, 13.593, 2.357], [11.272, 3.346, 4.074], [8.67, 14.263, 15.007], [9.275, 5.562, 11.681], [0.828, 13.454, 7.887], [5.264, 14.087, 9.716], [7.747, 13.985, 10.54], [1.977, 7.825, 14.22], [13.848, 6.676, 7.502], [14.806, 14.431, 10.841], [14.869, 3.49, 2.38], [6.876, 2.612, 10.481]], "Se": [[11.977, 1.318, 5.143], [10.983, 2.381, 1.866], [14.767, 10.348, 4.88], [14.044, 13.764, 4.949], [4.766, 13.939, 4.251], [11.565, 13.952, 10.761], [10.857, 15.033, 14.272], [4.069, 6.293, 9.111], [2.297, 12.768, 6.111], [7.257, 1.085, 14.737], [5.33, 2.509, 4.142], [13.95, 12.118, 8.195]], "Si": [[5.581, 0.301, 0.997], [13.405, 11.831, 6.005], [2.697, 7.899, 8.152], [2.447, 6.407, 10.775], [1.128, 11.811, 13.878], [12.17, 0.722, 2.896], [6.015, 0.511, 3.287], [3.927, 3.225, 2.456], [0.702, 12.361, 4.527], [13.78, 6.56, 0.216], [10.729, 9.202, 6.81], [10.968, 13.283, 12.786], [5.492, 12.192, 2.962], [11.682, 3.237, 9.07]], "Te": [[10.131, 5.238, 9.245], [14.626, 7.868, 13.317], [1.758, 12.779, 2.289], [5.492, 12.93, 0.506], [13.261, 3.999, 7.259], [13.654, 8.377, 9.488], [6.082, 9.456, 9.013], [8.518, 8.607, 5.793], [9.459, 12.489, 9.253], [6.269, 2.922, 7.98], [7.859, 11.442, 3.456], [2.082, 13.143, 10.138], [3.361, 5.925, 13.054], [3.905, 10.215, 3.19], [6.498, 0.179, 7.631], [5.781, 8.147, 3.577], [12.306, 11.17, 13.368], [2.16, 7.015, 1.591], [9.129, 4.217, 5.248], [10.976, 9.059, 9.314], [5.041, 1.01, 11.492], [5.292, 6.58, 5.824], [2.496, 13.943, 13.701], [9.154, 1.233, 10.743], [0.349, 0.443, 13.188], [14.657, 11.888, 0.727], [6.841, 4.63, 12.099], [8.799, 8.169, 11.762], [7.406, 9.325, 0.736], [12.835, 2.262, 11.092], [14.711, 7.915, 2.142], [11.421, 9.085, 2.202], [10.886, 4.51, 13.449], [1.923, 3.944, 3.829], [13.432, 4.873, 11.836], [10.226, 1.321, 8.137], [14.62, 0.882, 2.275], [5.02, 5.16, 1.189], [11.264, 6.813, 0.272], [3.935, 9.963, 7.328], [14.685, 11.769, 11.804], [2.682, 2.714, 10.589], [0.665, 4.804, 9.955], [7.192, 11.698, 7.72], [1.152, 6.913, 6.401], [11.521, 13.38, 2.579], [6.648, 7.999, 13.454], [2.701, 1.949, 7.93], [8.719, 6.011, 3.197], [13.223, 5.037, 3.708], [10.936, 11.516, 5.782], [7.697, 4.459, 1.182], [3.32, 1.423, 0.785], [1.705, 8.772, 10.321], [14.706, 4.204, 14.995], [0.209, 0.884, 7.559], [12.286, 7.627, 5.629], [8.414, 0.478, 3.926], [3.057, 10.184, 13.766], [9.927, 10.446, 0.327], [8.44, 12.589, 12.9]]}}, "run_times": ["melt and quench on a learned NEP in LAMMPS, and an anneal on PET-MAD-S 1.6, 6 runs (100 atoms): 675 to 1,459 s each on 4 vCPUs (AMD EPYC, Intel Xeon).", "r²SCAN+rVV10 relaxation in VASP, 6 runs (100 atoms): 769 to 1,402 s each on 16 vCPUs (AMD EPYC, Intel Xeon).", "r²SCAN response to a field in VASP, 2 runs (100 atoms): 1,518 to 1,763 s each on 16 vCPUs (Intel Xeon).", "r²SCAN+rVV10 force constants in VASP, 2 runs (100 atoms): 580 to 800 s each on 16 vCPUs (Intel Xeon).", "r²SCAN+rVV10 elastic constants in VASP, 6 runs (100 atoms): 753 to 1,053 s each on 16 vCPUs (AMD EPYC, Intel Xeon).", "HSE06 levels in VASP, 4 runs (100 atoms): 147 to 191 s each on 16 vCPUs (AMD EPYC, Intel Xeon).", "r²SCAN optical spectrum in VASP, 4 runs (100 atoms): 435 to 524 s each on 16 vCPUs (AMD EPYC, Intel Xeon).", "r²SCAN response to a field in VASP, with no result, 2 runs: 70 to 72 s each on 16 vCPUs (Intel Xeon)."]}